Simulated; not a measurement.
{"formula": "MnNi6Ir", "space_group": "P4/mmm", "property": "electric field gradients and quadrupole couplings", "method": {"name": "r²SCAN", "program": "our DFT code", "known_error": "These runs use our DFT code's usual PAW data, as the ground state did."}, "notes": ["The gradients are for atoms at rest. Vzz is the tensor's principal value of largest size. A coupling is the size of eQVzz/h, for the isotope's tabulated quadrupole moment Q (Stone, IAEA, INDC(NDS)-0833, 2021). A site's number counts its element's sites in the structure's order.", "Spin–orbit coupling is left out, which can move the gradients at and beside Ir. In our tests it moved some heavy elements' by next to nothing, and Bi's in Bi₂Se₃ by over half.", "The gradients are those of the magnetic state, whose order, uneven filling of the orbitals or slight distortion can give a site a gradient or an asymmetry that the structure's symmetry forbids. Where it makes a site's atoms differ, the largest is given. An NQR line leaves out the hyperfine field of that order, which would split it.", "The remaining notes are on the crystal's structure and ground state.", "The magnetic orders were compared without spin–orbit coupling, which is strong on Ir, and can change which is lowest.", "r²SCAN can give a metal moments that are too large, or that the real one lacks, and can choose the wrong order."], "caution": "Some of these results are doubtful; see the notes after them.", "structure": {"cell": {"a": 5.046, "c": 3.615}, "sites": [["Mn", "1a", 0, 0, 0], ["Ni", "2f", 0, 0.5, 0], ["Ni", "4k", 0.2512, 0.2512, 0.5], ["Ir", "1c", 0.5, 0.5, 0]], "relaxed_in": "r²SCAN", "starting_structure": "a calculated one from the Alexandria database"}, "values": {"sites": {"Mn": {"Vzz_1e21_V_per_m2": -1.07, "asymmetry": 0.0, "isotope": "55Mn", "quadrupole_coupling_size_MHz": 8.58, "highest_NQR_line_MHz": 2.57}, "Ni1": {"Vzz_1e21_V_per_m2": 2.08, "asymmetry": 0.5, "isotope": "61Ni", "quadrupole_coupling_size_MHz": 8.14, "highest_NQR_line_MHz": 4.24}, "Ni2": {"Vzz_1e21_V_per_m2": 2.03, "asymmetry": 0.48, "isotope": "61Ni", "quadrupole_coupling_size_MHz": 7.95, "highest_NQR_line_MHz": 4.13}, "Ir": {"Vzz_1e21_V_per_m2": 3.53, "asymmetry": 0.0, "Vzz_axis": "along c", "isotope": "191Ir", "quadrupole_coupling_size_MHz": 69.7, "highest_NQR_line_MHz": 34.8}}}, "ground_state": {"method": "r²SCAN", "program": "our DFT code", "energy_above_hull_meV_per_atom": 31, "magnetic_order": "ferromagnetic"}, "notes_on_the_results": {"notes": ["By Löwdin's projections in our DFT code, Ir's d orbitals hold 8.07 electrons, and dxy + dx²−y² − (dxz + dyz)/2 − dz² is −0.02, with z along the axis of Vzz. These counts move charge from anions to cations, so they compare only between sites with like neighbours, and to about 0.03 electron. A positive imbalance makes Vzz more positive, but uneven p orbitals, which aren't counted, often outweigh it.", "The gradient at Ir is less sure than the known error says.", "The gradient at Ni1 and Ni2 is less sure than the known error says. In our repeats of gradients over 0.3 × 10²¹ V/m² that passed our other checks, our DFT code's and VASP's sizes differed by over a quarter at 17 of 48 sites of Ni, against 4% of the sites of most other elements.", "At Mn, Ni1 and Ni2, a coarser mesh of k-points may change the gradient by up to a quarter, or by 0.04 × 10²¹ V/m² where it is small."]}, "run_times": {"this_property": ["Our DFT code, r²SCAN single point with electric field gradients (8 atoms, 4,096 k-points, spin-polarised): 71 s on 16 vCPUs (Intel Xeon).", "Our DFT code, r²SCAN single point with electric field gradients on a coarser k-mesh as a check (8 atoms, 1,944 k-points, spin-polarised): 2.8 min on 4 vCPUs (Intel Xeon).", "Our DFT code, r²SCAN single point (8 atoms, 882 k-points, spin-polarised): 2.2 min on 4 vCPUs (Intel Xeon).", "Together these used 39 vCPU-minutes."]}}